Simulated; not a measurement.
{"formula": "AgAu6Ga", "space_group": "Amm2", "property": "Bader charges", "method": {"name": "r²SCAN, with Bader's analysis of the density", "program": "our DFT code", "known_error": "In our tests on over 100 crystals, our DFT code's and VASP's mean charges of an element differed by 0.01 e in the median, and by about 0.3 e at most, in perchlorates, where our DFT code's match a calculation with all the electrons."}, "notes": ["Sites are numbered by element in the order of the structure's list, and are given only where an element's atoms differ by 0.05 e or more.", "A Bader charge is not an oxidation state: in a salt it's usually smaller, and in an alloy it also counts how the atoms share the space.", "Our own script averages the atoms' charges, and gives any maximum of the density on a bond between two like atoms of a non-metal or metalloid to those atoms.", "Electrons between the atoms, as in an electride, count as an atom's unless the density has a maximum there.", "The values leave out spin–orbit coupling."], "structure": {"cell": {"a": 4.745, "b": 5.869, "c": 9.94}, "sites": [["Ag", "2a", 0, 0, 0], ["Au", "2b", 0.5, 0, 0.1689], ["Au", "2b", 0.5, 0, 0.6689], ["Au", "4d", 0, 0.2501, 0.2501], ["Au", "4e", 0.5, 0.2474, 0.4212], ["Ga", "2a", 0, 0, 0.4985]], "relaxed_in": "r²SCAN", "starting_structure": "a calculated one from the Alexandria database"}, "values": {"mean_charges_e": {"Ag": 0.22, "Au": -0.14, "Ga": 0.64}, "charges_of_unlike_sites_e": {"Au1": -0.05, "Au2": -0.1, "Au3": -0.18, "Au4": -0.17}, "mean_basin_volumes_Å3": {"Ag": 15.5, "Au": 18.2, "Ga": 13.6}}, "ground_state": {"method": "r²SCAN", "program": "our DFT code", "energy_above_hull_meV_per_atom": 49, "magnetic_order": "none"}, "run_times": {"this_property": ["Our DFT code, r²SCAN single point with Bader charges (8 atoms, 600 k-points): 33 s on 4 vCPUs (AMD EPYC)."]}}